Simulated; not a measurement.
{"material": "amorphous Sm₀.₆Al₀.₄O₁.₅ on 4H-SiC", "family": "amorphous insulators on GaN and silicon carbide", "design": {"channel": "4H-SiC", "host": "Sm", "guest": "Al", "share": 0.4, "nitrogen": 0}, "what": "one cell of amorphous Sm₀.₆Al₀.₄O₁.₅", "formula": "Al17Sm25O63", "method": "Quenched from the melt with the learned potential PET-MAD, which also gave the vibrations, and relaxed with its cell in r²SCAN (our DFT code). The gap with vibrations is from one snapshot, so its difference from the gap at rest is noisy. A gap is at Γ. It passes over one filled level for every 20 anions, and up to as many empty ones that are spread over fewer than ten atoms. The optical permittivity is from r²SCAN in VASP.", "check_against_measurements": {"summary": "Barriers for holes were compared with 18 photoemission values from three groups, mostly of simple oxides on GaN. A change of insulator within one group's values was 0.63 eV off, against 1.03 eV for predicting no change, but among the metal oxides alone it was hardly better than predicting no change. Barriers for electrons failed the same check (1.6 eV off, no better than no change), and oxynitrides, the interface's own dipole and the other properties are unchecked.", "properties": {"barrier for holes": {"bar": "missed, with an error in a change of 0.63 eV, where 0.5 was allowed and predicting no change gives 1.03", "least_change_taken_as_resolved": "0.65 eV"}}, "failed": {"barrier for electrons": "an error in a change of 1.63 eV, against a bar of 0.50 and 1.60 for predicting no change"}}, "known_limit": "Against 12 measured cases on GaN and SiC, ten of this method's conduction edges were within about 0.8 eV, as often high as low. MgO's was about 3 eV too low, and that of an oxide of Al and Ti 1.5 eV too high. So a change in the barrier for electrons between insulators was no better than predicting none. Where our DFT code holds a lanthanide's 4f shell in the core, it uses pslibrary's PAW files with an added f projector. That projector was set by agreement with VASP, so a repeat in VASP isn't wholly independent.", "caveats": ["The learned potential treated Sm as Y. DFT has Sm with its 4f shell in the core, so the edges leave out any 4f levels.", "By our own rule, a cell is partly crystallised if its cations' strongest Bragg peak is over half a perfect crystal's. Glassy ones have 0.15 to 0.4 of it, and some lie between.", "The hybrid's gaps of these glasses can miss those of real films by about 2 eV either way. Silica's is 9.9 eV against a measured 8.9 (Afanas'ev and Stesmans, 2000), and MgO's barriers on GaN are 2.3 eV for holes and 0.1 for electrons, against a measured 1.2 and 2.8 (Supardan and colleagues, 2019)."], "quench_ps": 13.8, "partly_crystallised": false, "density_g_cm3": 5.35, "optical_permittivity_zz": 3.3, "gap_ev": {"r2scan": 3.949, "hse06": 4.924, "dielectric_dependent_pbe0": 6.127, "dielectric_dependent_pbe0_with_vibrations": 6.103}, "cations": {"Al": {"anions_around": 4.059, "median_bond_angstrom": 1.766}, "Sm": {"anions_around": 6.36, "median_bond_angstrom": 2.377}}, "largest_force_left_ev_angstrom": 0.041, "structure_from_learned_potential": {"lattice_angstrom": [[11.531, 0.0, 0.0], [0.0, 11.531, 0.0], [0.0, 0.0, 11.531]], "sites_fractional": [["O", 0.6205, 0.3445, 0.024], ["O", 0.1153, 0.3855, 0.4041], ["O", 0.226, 0.3903, 0.0914], ["O", 0.4613, 0.1726, 0.4538], ["O", 0.3871, 0.1669, 0.7049], ["O", 0.622, 0.6296, 0.0487], ["Sm", 0.6103, 0.7914, 0.4122], ["Sm", 0.3375, 0.5151, 0.948], ["Sm", 0.7232, 0.8996, 0.0954], ["O", 0.6467, 0.786, 0.2195], ["Sm", 0.9161, 0.0088, 0.6109], ["O", 0.0184, 0.9926, 0.4535], ["O", 0.699, 0.1627, 0.9431], ["Sm", 0.4713, 0.7172, 0.1195], ["Sm", 0.5336, 0.247, 0.813], ["O", 0.6316, 0.0761, 0.1631], ["Al", 0.063, 0.0988, 0.8898], ["Sm", 0.6841, 0.5441, 0.8982], ["O", 0.4757, 0.2544, 0.1654], ["O", 0.2732, 0.5757, 0.4871], ["Al", 0.1005, 0.4334, 0.0122], ["Al", 0.4924, 0.9863, 0.9181], ["Sm", 0.7485, 0.0903, 0.324], ["O", 0.1164, 0.9049, 0.221], ["O", 0.8653, 0.4587, 0.3289], ["O", 0.0854, 0.5823, 0.2869], ["Al", 0.2888, 0.8196, 0.9035], ["O", 0.3711, 0.3276, 0.897], ["O", 0.3422, 0.965, 0.8998], ["O", 0.8835, 0.7271, 0.1084], ["Al", 0.2094, 0.4379, 0.5121], ["O", 0.6985, 0.2629, 0.3756], ["O", 0.5529, 0.8833, 0.0122], ["O", 0.4148, 0.4409, 0.3639], ["Sm", 0.6005, 0.0498, 0.5771], ["O", 0.2439, 0.0737, 0.5465], ["Al", 0.7946, 0.0659, 0.8755], ["O", 0.5691, 0.9965, 0.7858], ["O", 0.5082, 0.5332, 0.5591], ["Al", 0.1984, 0.9649, 0.1042], ["O", 0.2798, 0.6683, 0.171], ["O", 0.1751, 0.1776, 0.827], ["O", 0.36, 0.5425, 0.7516], ["Sm", 0.1046, 0.1828, 0.466], ["Sm", 0.9663, 0.8125, 0.8286], ["Al", 0.805, 0.5338, 0.4643], ["Al", 0.3533, 0.1779, 0.5573], ["O", 0.1319, 0.0849, 0.031], ["O", 0.7941, 0.1013, 0.7314], ["O", 0.0547, 0.9856, 0.7853], ["Sm", 0.2723, 0.4996, 0.2438], ["O", 0.1738, 0.844, 0.0062], ["Al", 0.7646, 0.3539, 0.2742], ["Sm", 0.3103, 0.2055, 0.0332], ["O", 0.7718, 0.0681, 0.5069], ["O", 0.462, 0.6928, 0.3594], ["O", 0.3717, 0.7036, 0.9505], ["O", 0.4804, 0.132, 0.9713], ["O", 0.6103, 0.2413, 0.6335], ["O", 0.2744, 0.3073, 0.5529], ["O", 0.0629, 0.6816, 0.737], ["O", 0.1417, 0.4677, 0.6446], ["Sm", 0.9743, 0.5227, 0.7194], ["Al", 0.4222, 0.5737, 0.4408], ["O", 0.9736, 0.2052, 0.59], ["O", 0.6087, 0.8612, 0.5878], ["O", 0.5996, 0.6583, 0.7682], ["O", 0.6468, 0.4462, 0.2422], ["Sm", 0.2496, 0.0135, 0.7313], ["O", 0.2609, 0.8193, 0.7511], ["Al", 0.5099, 0.5477, 0.7102], ["Sm", 0.5655, 0.3545, 0.477], ["O", 0.8893, 0.0025, 0.2232], ["Sm", 0.231, 0.6521, 0.6676], ["O", 0.3237, 0.0373, 0.1561], ["O", 0.9487, 0.5429, 0.518], ["O", 0.7969, 0.9178, 0.9159], ["Sm", 0.7412, 0.6179, 0.2022], ["Sm", 0.2447, 0.3347, 0.7539], ["O", 0.5679, 0.4333, 0.7934], ["O", 0.8161, 0.251, 0.1759], ["Al", 0.9089, 0.6115, 0.0109], ["O", 0.734, 0.4303, 0.5431], ["Sm", 0.8221, 0.3182, 0.9754], ["O", 0.1558, 0.4533, 0.8729], ["O", 0.8545, 0.8455, 0.6911], ["O", 0.9222, 0.1306, 0.9393], ["O", 0.0021, 0.3257, 0.0354], ["O", 0.8168, 0.4981, 0.0489], ["Sm", 0.1022, 0.7206, 0.1609], ["Al", 0.0234, 0.9897, 0.3049], ["Sm", 0.9815, 0.1676, 0.134], ["Al", 0.5376, 0.4004, 0.1452], ["O", 0.5878, 0.9861, 0.3786], ["Al", 0.0094, 0.4948, 0.3803], ["Sm", 0.6728, 0.8318, 0.7572], ["O", 0.8425, 0.39, 0.7964], ["O", 0.7406, 0.6513, 0.3993], ["O", 0.0545, 0.5784, 0.0341], ["Sm", 0.8024, 0.2743, 0.6393], ["Al", 0.5959, 0.1884, 0.0607], ["O", 0.0793, 0.1354, 0.2851], ["Sm", 0.4656, 0.0871, 0.2742], ["O", 0.4338, 0.5057, 0.1156], ["O", 0.8654, 0.6412, 0.867]]}, "structure_after_r2scan": {"lattice_angstrom": [[11.858, -0.131, 0.005], [-0.131, 11.615, -0.068], [0.005, -0.068, 11.777]], "sites_fractional": [["O", 0.6252, 0.334, 0.021], ["O", 0.0999, 0.3842, 0.4105], ["O", 0.228, 0.3793, 0.0883], ["O", 0.4539, 0.1832, 0.4523], ["O", 0.3846, 0.173, 0.6946], ["O", 0.6245, 0.6309, 0.0435], ["Sm", 0.6038, 0.7877, 0.4133], ["Sm", 0.3507, 0.5167, 0.9492], ["Sm", 0.7222, 0.9173, 0.0947], ["O", 0.6439, 0.7911, 0.2164], ["Sm", 0.9071, 0.006, 0.6145], ["O", 0.9937, 0.9942, 0.4436], ["O", 0.7132, 0.135, 0.9757], ["Sm", 0.4772, 0.7228, 0.1092], ["Sm", 0.5325, 0.2462, 0.8103], ["O", 0.6281, 0.0796, 0.177], ["Al", 0.0663, 0.0949, 0.8931], ["Sm", 0.6869, 0.5382, 0.8913], ["O", 0.4867, 0.2522, 0.1691], ["O", 0.2691, 0.5648, 0.498], ["Al", 0.11, 0.4321, 0.0093], ["Al", 0.4915, 0.99, 0.9159], ["Sm", 0.7516, 0.0963, 0.3339], ["O", 0.1061, 0.9019, 0.2187], ["O", 0.871, 0.4715, 0.3261], ["O", 0.1044, 0.5693, 0.2752], ["Al", 0.2918, 0.8257, 0.9061], ["O", 0.3751, 0.3222, 0.8933], ["O", 0.3446, 0.9715, 0.899], ["O", 0.8939, 0.7185, 0.1026], ["Al", 0.1909, 0.4354, 0.518], ["O", 0.7265, 0.2819, 0.4016], ["O", 0.554, 0.8896, 0.0043], ["O", 0.4175, 0.4404, 0.3703], ["Sm", 0.5834, 0.0524, 0.5791], ["O", 0.2421, 0.0746, 0.5426], ["Al", 0.8026, 0.063, 0.882], ["O", 0.5577, 0.0043, 0.7828], ["O", 0.5086, 0.5338, 0.561], ["Al", 0.1919, 0.9633, 0.1093], ["O", 0.287, 0.6504, 0.142], ["O", 0.1824, 0.1747, 0.8414], ["O", 0.3586, 0.5356, 0.7473], ["Sm", 0.0993, 0.1805, 0.4648], ["Sm", 0.9626, 0.8095, 0.8345], ["Al", 0.8245, 0.5538, 0.4583], ["Al", 0.3452, 0.1853, 0.5518], ["O", 0.128, 0.0758, 0.0318], ["O", 0.7896, 0.1061, 0.7441], ["O", 0.0543, 0.9878, 0.7852], ["Sm", 0.2849, 0.4907, 0.2388], ["O", 0.1848, 0.8437, 0.0112], ["Al", 0.7737, 0.3603, 0.2826], ["Sm", 0.3065, 0.1959, 0.0209], ["O", 0.7605, 0.0796, 0.5215], ["O", 0.4491, 0.6885, 0.3718], ["O", 0.3802, 0.7143, 0.9387], ["O", 0.4879, 0.1312, 0.975], ["O", 0.6064, 0.252, 0.627], ["O", 0.2621, 0.3084, 0.5489], ["O", 0.0483, 0.6804, 0.7297], ["O", 0.1232, 0.4611, 0.6483], ["Sm", 0.9434, 0.526, 0.6948], ["Al", 0.4131, 0.5687, 0.4516], ["O", 0.9738, 0.1985, 0.5959], ["O", 0.6079, 0.8619, 0.5895], ["O", 0.5945, 0.6563, 0.7675], ["O", 0.653, 0.4363, 0.2432], ["Sm", 0.2468, 0.0133, 0.7294], ["O", 0.2507, 0.8202, 0.7608], ["Al", 0.5045, 0.5473, 0.7099], ["Sm", 0.5639, 0.3605, 0.4693], ["O", 0.8834, 0.0041, 0.2204], ["Sm", 0.2197, 0.6464, 0.6775], ["O", 0.3173, 0.0328, 0.1561], ["O", 0.9686, 0.5781, 0.4918], ["O", 0.7993, 0.9154, 0.9149], ["Sm", 0.7442, 0.6218, 0.196], ["Sm", 0.2442, 0.3369, 0.7537], ["O", 0.5575, 0.435, 0.7916], ["O", 0.8214, 0.2529, 0.1932], ["Al", 0.911, 0.6017, 0.0068], ["O", 0.7844, 0.4664, 0.5702], ["Sm", 0.825, 0.3128, 0.972], ["O", 0.1774, 0.4607, 0.8807], ["O", 0.848, 0.8398, 0.6967], ["O", 0.9299, 0.1275, 0.9375], ["O", 0.007, 0.3282, 0.0266], ["O", 0.8156, 0.4942, 0.0481], ["Sm", 0.1082, 0.7118, 0.1519], ["Al", 0.0139, 0.9868, 0.2985], ["Sm", 0.9822, 0.1724, 0.1342], ["Al", 0.5487, 0.3931, 0.1421], ["O", 0.5828, 0.99, 0.3854], ["Al", 0.0168, 0.502, 0.3699], ["Sm", 0.6657, 0.8346, 0.7626], ["O", 0.8267, 0.386, 0.7983], ["O", 0.7397, 0.6532, 0.3956], ["O", 0.0519, 0.57, 0.0263], ["Sm", 0.7979, 0.2711, 0.6267], ["Al", 0.5989, 0.1821, 0.0667], ["O", 0.0794, 0.128, 0.2821], ["Sm", 0.4595, 0.0873, 0.2758], ["O", 0.4484, 0.4959, 0.1172], ["O", 0.8651, 0.633, 0.8671]]}, "run_times": ["r²SCAN and HSE06 on the channel's crystal in our DFT code (8 atoms): 8 s on 16 vCPUs (Intel Xeon).", "melt, quench and vibrations of the glass with PET-MAD, 6 runs (105 atoms): 971 to 1,984 s each on 4 vCPUs (AMD EPYC, Intel Xeon).", "r²SCAN relaxation of the glass in our DFT code, 6 runs (105 atoms): 151 to 386 s each on 16 vCPUs (Intel Xeon).", "levels of the glass in our DFT code, once with HSE06 and twice with dielectric-dependent PBE0, 6 runs (105 atoms): 282 to 460 s each on 16 vCPUs (Intel Xeon).", "melt and quench of the insulator on the channel with PET-MAD, 10 runs (280 atoms): 544 to 1,414 s each on 16 vCPUs (AMD EPYC, Intel Xeon).", "r²SCAN relaxation of the stack in our DFT code, 10 runs (376 atoms): 192 to 633 s each on 16 vCPUs (Intel Xeon)."]}